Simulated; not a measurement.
{"material": "amorphous SiO₂/largely crystalline HfO₂ with an oxide layer of 75% Tb and 25% Y", "family": "dipole layers between amorphous silica and largely crystalline hafnia", "design": {"dopant": "Tb", "codopant": "Y", "share": 25}, "added_cations_1e14_per_cm2": {"Tb": 5.44, "Y": 1.81}, "method": "Learned potentials made this structure. NEP89 quenched the two films, and PET-MAD relaxed them, and then, with every mass set to 25 u, melted the middle of the stack at 5000 K, held it at 3200 K for 4.5 ps, cooled it to 1400 K in 9 ps and then to 100 K, and relaxed it. r²SCAN in our DFT code at 500 eV (PAW, Γ point, dipole correction) then relaxed it for up to 12 steps, towards 0.12 eV/Å. Atoms tagged 0 stayed where the potentials put them, and those tagged 2 moved as one body. The undoped stacks' and crystalline oxides' values were calculated beforehand in our DFT code, with the same PAW files. A threshold shift is the vacuum step of a blank, which is the same stack with a layer of HfO₂, less this stack's. The learned potential is poor for open 4f shells, so it melted Y in place of Tb, and only the DFT relaxation tells the two apart. There Tb is trivalent, with its 4f electrons held in the core, so their levels are left out of the gap.", "check_against_measurements": "This method missed its check: for six elements, differences between mean shifts were 0.32 V off, where 0.25 was allowed and predicting no change gives 0.44. That supports a large change's direction, and not its size. The other quantities are unchecked. No measured shift was compared for Tb. Measured with Y alone, in other stacks: −0.14 V for 0.1 nm of its oxide, and −0.22 V for 0.7 nm (Zheng et al., IEEE Transactions on Electron Devices, 2022).", "limits": "There is no silicon channel, gate metal or fixed charge, and the layer was put at the interface by hand. The potentials have no explicit long-range electrostatics. PET-MAD's energies favour large dipoles more than r²SCAN's do, so it probably exaggerates differences between layers. The slab's free faces can set its gap. The melt's height is fixed by an assumed volume for each oxide, which the added thickness mostly repeats.", "note": "This is one small glass. Its step scatters from glass to glass by 0.6 to 1.2 V, depending on the layer, so only the mean of many is a prediction. A state's shares are as our DFT code divides it among the atoms, and another division would give other shares.", "caution": "Some of these results are doubtful; see the notes after them.", "zero_of_the_shifts": "The blank only adds HfO₂ to HfO₂, which should shift nothing, yet its vacuum step lies 0.26 ± 0.05 V from that of the stack with no layer, for an unknown cause. So the zero of these shifts is unsure by about that much, and those from the blank were mostly more negative than the measured ones.", "threshold_shift_of_all_cells_V": {"mean": -0.45, "standard_error": 0.07, "cells": 126, "mean_from_the_stack_with_no_layer": -0.193}, "r2SCAN": {"vacuum_step_hafnia_less_silica_eV": -1.339, "slab_gap_eV": 4.108, "highest_filled_state_shares": {"O": 0.92, "Si": 0.0, "Hf": 0.01, "Y": 0.0, "Tb": 0.06}, "lowest_empty_state_shares": {"O": 0.4, "Si": 0.0, "Hf": 0.6, "Y": 0.0, "Tb": 0.0}, "threshold_shift_V": -0.321, "largest_force_left_eV_per_angstrom": 0.217, "dopants": {"Tb": {"effective_coordination_number": 4.73, "oxygen_bond_angstrom": 2.237, "share_of_its_oxygens_on_Si": 0.24, "share_of_its_oxygens_on_Hf": 0.68}, "Y": {"effective_coordination_number": 4.97, "oxygen_bond_angstrom": 2.285, "share_of_its_oxygens_on_Si": 0.3, "share_of_its_oxygens_on_Hf": 0.6}}, "Si_O_Si_bridges": 45, "oxygens_on_one_Si": 7, "O_O_bonds": 0}, "structure_from_the_learned_potentials": {"cell_angstrom": [10.5, 10.5, 29.0], "elements": "O O O O O O Si O O O O Si O Si O O O O O O Si Si O O O Si O O Si Si O O Si O O O Si Si O O O Si O Si O Si O O O O O Si Si Si O O Si Si O Si O Si O Si O O O Si O O O Si O Hf Hf O O Hf O Hf Hf O O Hf O O Hf O O O O O Hf Hf Hf O O O O O O Hf O Hf O O O Hf O Hf O Hf Hf Hf O O Hf O O O O O O Hf O O O O O O O O Hf O O O Hf Hf O O Hf Hf O O Y O O O O Tb Tb O O O O O Y Tb Tb O O Tb O Tb", "tags": "01110010100100101010101110010100001011001011010001100111001001001101110112221122112222222111111122212222122211122111112121111222112112212122211111111111111111111111", "positions_angstrom": [[5.513, 0.102, 5.52], [9.596, 0.739, 9.812], [0.4, 6.138, 12.746], [6.575, 6.744, 9.931], [1.048, 9.253, 6.284], [4.401, 6.578, 8.408], [4.357, 3.471, 9.626], [0.268, 1.223, 5.479], [4.175, 0.39, 12.433], [9.171, 1.807, 7.465], [7.974, 6.078, 5.351], [4.93, 1.738, 12.012], [6.774, 4.021, 6.329], [9.333, 6.546, 8.093], [8.511, 10.002, 11.792], [2.059, 8.61, 8.598], [0.217, 9.006, 10.632], [5.366, 3.629, 8.411], [9.218, 6.615, 9.696], [2.837, 3.448, 8.971], [5.301, 7.581, 9.355], [8.251, 4.642, 6.13], [4.591, 4.663, 10.725], [8.062, 4.66, 11.018], [3.705, 7.579, 17.485], [6.03, 10.327, 8.534], [4.247, 4.987, 6.366], [6.556, 0.053, 10.025], [10.263, 1.562, 8.618], [1.788, 8.6, 10.233], [8.074, 7.434, 7.538], [4.642, 2.486, 6.112], [9.298, 1.867, 5.845], [9.106, 3.44, 5.408], [10.318, 3.149, 12.76], [2.879, 0.58, 6.019], [6.95, 10.443, 11.594], [1.646, 5.853, 11.721], [4.71, 0.629, 7.994], [7.489, 8.835, 5.424], [4.515, 3.107, 12.909], [4.408, 0.924, 6.404], [1.999, 7.11, 10.815], [0.96, 2.005, 12.637], [7.22, 0.104, 7.481], [4.443, 4.732, 12.338], [5.75, 8.758, 8.297], [9.016, 5.047, 7.519], [2.831, 7.26, 6.463], [1.868, 2.393, 11.307], [0.291, 0.542, 12.27], [1.318, 0.357, 6.4], [1.547, 7.996, 7.19], [1.565, 3.367, 10.023], [2.646, 9.553, 11.19], [1.116, 4.778, 10.649], [7.268, 7.373, 6.105], [4.265, 6.544, 6.786], [6.068, 9.284, 12.308], [5.257, 3.793, 6.798], [1.049, 0.831, 7.937], [4.13, 9.232, 11.975], [5.643, 7.14, 6.144], [7.098, 10.354, 5.869], [4.624, 2.124, 10.47], [4.584, 8.253, 10.628], [0.276, 7.023, 7.473], [9.936, 10.352, 11.084], [3.911, 8.266, 13.296], [0.262, 2.957, 9.204], [8.124, 0.929, 5.207], [7.919, 6.246, 10.655], [10.1, 10.313, 15.058], [0.445, 1.976, 23.362], [0.445, 7.231, 23.36], [5.698, 3.129, 23.784], [2.18, 10.386, 20.035], [5.627, 3.514, 18.428], [9.199, 8.38, 23.785], [9.196, 9.816, 22.256], [0.213, 0.805, 19.687], [0.589, 0.182, 17.77], [2.19, 8.378, 23.786], [7.445, 7.232, 23.365], [7.444, 0.726, 21.776], [3.944, 0.726, 21.774], [2.195, 4.565, 22.264], [5.696, 8.38, 23.793], [9.196, 5.938, 23.734], [5.622, 4.863, 20.102], [8.981, 1.944, 19.809], [2.043, 7.389, 19.546], [5.492, 8.726, 17.701], [1.163, 0.719, 15.838], [7.42, 0.65, 19.517], [9.24, 4.785, 20.138], [7.448, 3.453, 21.969], [3.945, 5.978, 21.778], [0.448, 5.969, 21.781], [7.439, 4.827, 18.179], [0.447, 3.443, 21.971], [3.944, 7.228, 23.365], [5.692, 0.688, 23.73], [2.194, 9.813, 22.255], [5.349, 3.412, 16.368], [0.445, 8.693, 21.962], [2.198, 5.936, 23.735], [5.697, 4.569, 22.259], [2.486, 5.214, 15.418], [4.163, 0.785, 19.73], [4.119, 10.167, 18.058], [5.695, 9.817, 22.261], [9.199, 4.567, 22.263], [7.494, 6.176, 19.659], [3.67, 2.491, 18.826], [9.173, 7.2, 19.309], [2.164, 3.703, 18.288], [5.727, 9.973, 20.161], [2.193, 3.125, 23.792], [5.816, 7.268, 19.122], [3.946, 3.451, 21.974], [9.594, 3.42, 16.567], [2.217, 4.857, 20.109], [3.876, 6.244, 19.492], [3.915, 4.905, 18.09], [9.194, 0.686, 23.729], [3.946, 8.7, 21.976], [0.444, 0.719, 21.777], [7.183, 9.926, 17.871], [0.639, 2.696, 19.05], [7.444, 5.979, 21.781], [0.594, 5.22, 17.945], [9.277, 4.842, 12.603], [9.196, 3.128, 23.789], [5.693, 5.938, 23.733], [5.854, 1.983, 19.795], [7.446, 1.982, 23.358], [0.374, 6.234, 19.69], [7.444, 8.7, 21.974], [2.194, 0.684, 23.727], [3.944, 1.978, 23.36], [9.12, 3.462, 18.497], [7.427, 2.334, 17.889], [5.423, 5.565, 13.263], [10.182, 8.444, 13.796], [8.271, 8.314, 14.489], [1.768, 1.856, 14.041], [8.696, 4.889, 14.436], [2.055, 2.574, 16.562], [3.511, 3.382, 15.151], [6.416, 7.554, 13.655], [2.324, 9.665, 15.872], [7.373, 1.337, 14.937], [0.778, 7.346, 15.279], [2.894, 5.236, 12.574], [9.19, 10.021, 20.128], [3.006, 7.505, 15.244], [0.297, 5.203, 15.712], [7.929, 10.069, 15.758], [8.177, 6.854, 12.158], [6.534, 1.417, 12.159], [2.19, 9.106, 18.113], [5.862, 8.443, 15.784], [7.522, 3.214, 15.677]]}, "structure_after_r2SCAN": {"cell_angstrom": [10.5, 10.5, 29.0], "elements": "O O O O O O Si O O O O Si O Si O O O O O O Si Si O O O Si O O Si Si O O Si O O O Si Si O O O Si O Si O Si O O O O O Si Si Si O O Si Si O Si O Si O Si O O O Si O O O Si O Hf Hf O O Hf O Hf Hf O O Hf O O Hf O O O O O Hf Hf Hf O O O O O O Hf O Hf O O O Hf O Hf O Hf Hf Hf O O Hf O O O O O O Hf O O O O O O O O Hf O O O Hf Hf O O Hf Hf O O Y O O O O Tb Tb O O O O O Y Tb Tb O O Tb O Tb", "tags": "01110010100100101010101110010100001011001011010001100111001001001101110112221122112222222111111122212222122211122111112121111222112112212122211111111111111111111111", "positions_angstrom": [[5.513, 0.102, 5.52], [9.519, 0.66, 9.704], [0.359, 6.05, 12.728], [6.559, 6.835, 9.982], [1.048, 9.253, 6.284], [4.401, 6.578, 8.408], [4.352, 3.461, 9.609], [0.268, 1.223, 5.479], [4.159, 0.398, 12.394], [9.171, 1.807, 7.465], [7.974, 6.078, 5.351], [4.934, 1.726, 11.966], [6.774, 4.021, 6.329], [9.333, 6.546, 8.093], [8.497, 9.947, 11.764], [2.059, 8.61, 8.598], [0.177, 8.956, 10.588], [5.366, 3.629, 8.411], [9.218, 6.631, 9.692], [2.837, 3.448, 8.971], [5.276, 7.605, 9.348], [8.251, 4.642, 6.13], [4.549, 4.678, 10.681], [7.947, 4.726, 10.964], [3.361, 7.428, 17.472], [6.03, 10.327, 8.534], [4.247, 4.987, 6.366], [6.56, 0.052, 10.017], [10.263, 1.562, 8.618], [1.763, 8.601, 10.226], [8.074, 7.434, 7.538], [4.642, 2.486, 6.112], [9.298, 1.867, 5.845], [9.106, 3.44, 5.408], [10.341, 3.135, 12.702], [2.879, 0.58, 6.019], [6.936, 10.42, 11.588], [1.62, 5.84, 11.713], [4.71, 0.629, 7.994], [7.489, 8.835, 5.424], [4.521, 3.098, 12.842], [4.408, 0.924, 6.404], [1.985, 7.138, 10.878], [0.969, 1.989, 12.501], [7.22, 0.104, 7.481], [4.419, 4.713, 12.287], [5.75, 8.758, 8.297], [9.016, 5.047, 7.519], [2.831, 7.26, 6.463], [1.944, 2.459, 11.27], [0.281, 0.606, 12.044], [1.318, 0.357, 6.4], [1.547, 7.996, 7.19], [1.572, 3.395, 9.995], [2.604, 9.606, 11.137], [1.118, 4.821, 10.576], [7.268, 7.373, 6.105], [4.265, 6.544, 6.786], [6.021, 9.274, 12.257], [5.257, 3.793, 6.798], [1.049, 0.831, 7.937], [4.075, 9.252, 11.918], [5.643, 7.14, 6.144], [7.098, 10.354, 5.869], [4.647, 2.115, 10.43], [4.508, 8.281, 10.574], [0.276, 7.023, 7.473], [9.889, 10.311, 10.994], [3.845, 8.253, 13.198], [0.234, 2.935, 9.262], [8.124, 0.929, 5.207], [7.914, 6.326, 10.655], [10.164, 10.216, 14.596], [0.128, 1.888, 23.069], [0.129, 7.143, 23.067], [5.381, 3.041, 23.491], [1.845, 10.301, 19.737], [5.349, 3.406, 18.166], [8.882, 8.292, 23.492], [8.879, 9.728, 21.963], [-0.097, 0.71, 19.392], [0.153, 0.06, 17.388], [1.873, 8.29, 23.493], [7.128, 7.144, 23.072], [7.128, 0.638, 21.483], [3.628, 0.638, 21.48], [1.879, 4.477, 21.97], [5.379, 8.292, 23.5], [8.879, 5.85, 23.441], [5.341, 4.756, 19.822], [8.7, 1.852, 19.585], [1.669, 7.292, 19.372], [5.19, 8.62, 17.517], [1.126, 0.581, 15.553], [7.126, 0.558, 19.244], [8.922, 4.684, 19.862], [7.132, 3.365, 21.676], [3.628, 5.89, 21.485], [0.132, 5.881, 21.488], [7.15, 4.68, 17.881], [0.13, 3.355, 21.678], [3.628, 7.14, 23.072], [5.376, 0.6, 23.437], [1.877, 9.725, 21.962], [5.129, 3.236, 16.131], [0.128, 8.605, 21.669], [1.881, 5.848, 23.442], [5.38, 4.481, 21.966], [2.263, 5.124, 15.345], [3.848, 0.69, 19.441], [3.784, 10.038, 17.814], [5.378, 9.729, 21.968], [8.882, 4.479, 21.969], [7.198, 6.038, 19.364], [3.372, 2.411, 18.605], [8.855, 7.079, 18.963], [1.894, 3.618, 18.007], [5.419, 9.877, 19.87], [1.876, 3.037, 23.498], [5.546, 7.16, 18.895], [3.629, 3.363, 21.681], [9.354, 3.296, 16.316], [1.92, 4.754, 19.816], [3.565, 6.149, 19.213], [3.665, 4.782, 17.82], [8.877, 0.598, 23.436], [3.629, 8.612, 21.683], [0.128, 0.631, 21.484], [6.871, 9.775, 17.621], [0.366, 2.569, 18.757], [7.127, 5.891, 21.488], [0.28, 5.088, 17.711], [9.233, 4.771, 12.476], [8.879, 3.04, 23.496], [5.377, 5.85, 23.44], [5.561, 1.871, 19.494], [7.129, 1.894, 23.065], [0.046, 6.129, 19.424], [7.128, 8.612, 21.681], [1.877, 0.596, 23.434], [3.628, 1.89, 23.066], [8.866, 3.341, 18.234], [7.217, 2.158, 17.621], [5.402, 5.566, 13.17], [9.836, 8.209, 13.632], [8.032, 8.371, 14.67], [1.801, 1.75, 13.863], [8.544, 4.837, 14.243], [1.877, 2.412, 16.351], [3.298, 3.312, 14.944], [6.202, 7.595, 13.715], [2.228, 9.515, 15.7], [7.405, 1.155, 14.816], [0.548, 7.312, 15.191], [2.859, 5.188, 12.57], [8.885, 9.917, 19.816], [2.913, 7.406, 15.141], [0.075, 5.174, 15.506], [8.308, 10.174, 15.894], [8.287, 6.912, 12.144], [6.534, 1.409, 12.135], [1.814, 8.96, 17.903], [5.209, 7.955, 15.66], [7.304, 3.104, 15.416]]}, "notes_on_the_results": {"known_limit": "Where our DFT code holds a lanthanide's 4f shell in the core, it uses pslibrary's PAW files with an added f projector. That projector was set by agreement with VASP, so a repeat in VASP isn't wholly independent. "}, "run_times": ["melt and quench of 2 cells with the learned potential PET-MAD, 64 runs (164 atoms): 2,499 to 4,549 s each on 4 vCPUs (AMD EPYC, Intel Xeon).", "r²SCAN relaxation in our DFT code, 127 runs (164 atoms): 147 to 1,082 s each on 16 vCPUs (AMD EPYC, Intel Xeon).", "HSE06 single point in our DFT code, 4 runs (164 atoms): 562 to 1,181 s each on 16 vCPUs (AMD EPYC, Intel Xeon)."]}